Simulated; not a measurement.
{"material": "amorphous Zr₀.₆Hf₀.₄O₂ on Si", "family": "amorphous insulators on silicon, germanium and other cubic channels", "design": {"channel": "Si", "host": "Zr", "guest": "Hf", "share": 0.4, "nitrogen": 0}, "what": "one cell of amorphous Zr₀.₆Hf₀.₄O₂", "formula": "Hf13Zr20O66", "method": "Quenched from the melt with the learned potential PET-MAD, which also gave the vibrations, and relaxed with its cell in r²SCAN (our DFT code). The gap with vibrations is from one snapshot, so its difference from the gap at rest is noisy. A gap is at Γ. It passes over one filled level for every 20 anions, and up to as many empty ones that are spread over fewer than ten atoms. The optical permittivity is from r²SCAN in VASP.", "check_against_measurements": {"summary": "This method failed its check, against internal photoemission from one group on 12 channels and photoemission from seven groups on silicon. Between channels, a change in the insulator's conduction edge over the channel's valence edge was 0.68 eV off (root mean square), where 0.5 was allowed and predicting no change gives 0.70. A change of insulator was 0.69 eV off for electrons, against 0.64, and 0.87 for holes, against 0.92. Without silica, both were about twice as far off as predicting no change. Against internal photoemission, the conduction edges of insulators other than silica lay 0.5 eV too low on silicon, on average, and 0.5 eV too high on germanium. Barriers for holes were 0.7 eV too high on average, and Al₂O₃'s and HfO₂'s on silicon 0.9 to 2.3 eV too high. Nine of the alloy channels weren't compared, SiGe among them. The channel's gap, which the barrier for electrons subtracts, is unchecked, as are the density, the permittivity and the bonds.", "properties": {}}, "caveats": ["By our own rule, a cell is partly crystallised if its cations' strongest Bragg peak is over half a perfect crystal's. Glassy ones have 0.15 to 0.4 of it, and some lie between.", "The hybrid's gaps of these glasses can miss those of real films by about 2 eV either way. Silica's is 9.9 eV against a measured 8.9 (Afanas'ev and Stesmans, 2000)."], "quench_ps": 13.8, "partly_crystallised": false, "density_g_cm3": 6.915, "optical_permittivity_zz": 4.548, "gap_ev": {"r2scan": 4.239, "hse06": 5.331, "dielectric_dependent_pbe0": 5.812, "dielectric_dependent_pbe0_with_vibrations": 5.534}, "cations": {"Hf": {"anions_around": 6.846, "median_bond_angstrom": 2.122}, "Zr": {"anions_around": 6.6, "median_bond_angstrom": 2.137}}, "largest_force_left_ev_angstrom": 0.038, "structure_from_learned_potential": {"lattice_angstrom": [[10.775, 0.0, 0.0], [0.0, 10.775, 0.0], [0.0, 0.0, 10.775]], "sites_fractional": [["O", 0.0583, 0.0088, 0.8294], ["O", 0.2771, 0.4945, 0.1441], ["O", 0.7949, 0.9951, 0.2865], ["Hf", 0.751, 0.5953, 0.1256], ["Hf", 0.7117, 0.8311, 0.3392], ["O", 0.8834, 0.1814, 0.8207], ["Zr", 0.2067, 0.026, 0.7038], ["Hf", 0.4395, 0.0437, 0.422], ["O", 0.4308, 0.4103, 0.3229], ["O", 0.4455, 0.3168, 0.1023], ["Zr", 0.1075, 0.4797, 0.5115], ["O", 0.7642, 0.4567, 0.2767], ["O", 0.7223, 0.3856, 0.8633], ["Hf", 0.8989, 0.0192, 0.13], ["O", 0.6596, 0.7846, 0.5323], ["O", 0.2332, 0.5351, 0.922], ["O", 0.021, 0.6587, 0.9555], ["Zr", 0.2868, 0.7915, 0.5158], ["O", 0.8977, 0.86, 0.036], ["O", 0.0402, 0.3778, 0.8782], ["Hf", 0.0867, 0.699, 0.7845], ["Zr", 0.001, 0.7155, 0.3438], ["O", 0.6074, 0.6597, 0.3256], ["O", 0.7224, 0.2651, 0.136], ["O", 0.2475, 0.3695, 0.6099], ["O", 0.5221, 0.8996, 0.3264], ["O", 0.8316, 0.2402, 0.3931], ["O", 0.9548, 0.8157, 0.7148], ["Zr", 0.0957, 0.5072, 0.055], ["O", 0.9243, 0.1956, 0.0563], ["Zr", 0.69, 0.8453, 0.9629], ["O", 0.446, 0.7394, 0.6148], ["Hf", 0.8162, 0.437, 0.47], ["O", 0.7398, 0.3246, 0.6375], ["Hf", 0.8861, 0.4017, 0.7638], ["Zr", 0.4106, 0.5029, 0.0182], ["Zr", 0.5547, 0.8891, 0.6652], ["O", 0.3725, 0.9745, 0.5992], ["O", 0.4689, 0.997, 0.0509], ["Zr", 0.828, 0.7128, 0.6183], ["O", 0.5611, 0.2021, 0.8793], ["O", 0.0864, 0.6562, 0.1833], ["Zr", 0.4602, 0.7487, 0.2303], ["Zr", 0.9014, 0.0055, 0.7227], ["Hf", 0.4054, 0.1599, 0.9911], ["Zr", 0.0741, 0.1748, 0.9263], ["O", 0.1947, 0.8246, 0.6745], ["O", 0.1973, 0.802, 0.9119], ["O", 0.1629, 0.2028, 0.7489], ["O", 0.5011, 0.2342, 0.611], ["O", 0.3182, 0.0304, 0.8642], ["O", 0.2939, 0.1425, 0.1604], ["O", 0.5227, 0.8456, 0.8521], ["O", 0.5602, 0.1745, 0.3478], ["O", 0.2191, 0.4031, 0.3894], ["O", 0.7103, 0.5621, 0.5828], ["Zr", 0.597, 0.3553, 0.2499], ["Hf", 0.2787, 0.3247, 0.229], ["O", 0.88, 0.8458, 0.4567], ["O", 0.5913, 0.0222, 0.5369], ["Zr", 0.6733, 0.1952, 0.5046], ["O", 0.034, 0.8863, 0.26], ["O", 0.982, 0.4395, 0.3593], ["O", 0.0273, 0.1237, 0.2864], ["O", 0.245, 0.2643, 0.9529], ["O", 0.1469, 0.5508, 0.6944], ["O", 0.385, 0.6794, 0.3879], ["O", 0.9632, 0.3821, 0.594], ["O", 0.7369, 0.672, 0.9557], ["O", 0.1472, 0.6729, 0.4602], ["O", 0.6432, 0.7988, 0.1443], ["O", 0.902, 0.5852, 0.7456], ["O", 0.0977, 0.3411, 0.1564], ["O", 0.4242, 0.6962, 0.0463], ["O", 0.0476, 0.0246, 0.5783], ["O", 0.5832, 0.5108, 0.1155], ["O", 0.4196, 0.4143, 0.845], ["Hf", 0.2238, 0.3905, 0.794], ["Zr", 0.7387, 0.2136, 0.9597], ["O", 0.9203, 0.6102, 0.4922], ["O", 0.7337, 0.9002, 0.7533], ["O", 0.8159, 0.0803, 0.5726], ["O", 0.2756, 0.932, 0.385], ["Zr", 0.5437, 0.6159, 0.5029], ["O", 0.3171, 0.1845, 0.4025], ["Zr", 0.5685, 0.3558, 0.7401], ["Hf", 0.1876, 0.0154, 0.2365], ["Zr", 0.9311, 0.0433, 0.4288], ["Hf", 0.3669, 0.8684, 0.9645], ["O", 0.4745, 0.4752, 0.6064], ["O", 0.8339, 0.7075, 0.2564], ["O", 0.2695, 0.8647, 0.1413], ["O", 0.9003, 0.4766, 0.0895], ["Hf", 0.386, 0.3416, 0.4928], ["O", 0.0867, 0.0188, 0.0662], ["O", 0.7468, 0.03, 0.0055], ["Zr", 0.0804, 0.806, 0.062], ["Zr", 0.9137, 0.328, 0.219], ["O", 0.6298, 0.3809, 0.4394]]}, "structure_after_r2scan": {"lattice_angstrom": [[10.777, 0.214, -0.292], [0.214, 10.659, 0.22], [-0.292, 0.22, 10.89]], "sites_fractional": [["O", 0.0564, 0.0109, 0.8155], ["O", 0.2725, 0.4913, 0.1299], ["O", 0.7973, 0.993, 0.2812], ["Hf", 0.744, 0.5997, 0.1261], ["Hf", 0.7122, 0.8337, 0.3333], ["O", 0.8757, 0.181, 0.8318], ["Zr", 0.1974, 0.0305, 0.6949], ["Hf", 0.4407, 0.0467, 0.4219], ["O", 0.4354, 0.4121, 0.3157], ["O", 0.4466, 0.3128, 0.1043], ["Zr", 0.1107, 0.4727, 0.5077], ["O", 0.7697, 0.4521, 0.2787], ["O", 0.7161, 0.3955, 0.861], ["Hf", 0.8998, 0.0239, 0.1323], ["O", 0.6691, 0.7839, 0.5433], ["O", 0.2168, 0.5421, 0.9089], ["O", 0.0125, 0.6653, 0.9515], ["Zr", 0.2852, 0.7911, 0.5197], ["O", 0.9017, 0.8826, 0.015], ["O", 0.0337, 0.3777, 0.8786], ["Hf", 0.0921, 0.6914, 0.7863], ["Zr", 0.0063, 0.7163, 0.3326], ["O", 0.6122, 0.6603, 0.3331], ["O", 0.7308, 0.2617, 0.1468], ["O", 0.257, 0.3648, 0.6089], ["O", 0.5256, 0.907, 0.3277], ["O", 0.8314, 0.2243, 0.4111], ["O", 0.9444, 0.8198, 0.7132], ["Zr", 0.0876, 0.5044, 0.0465], ["O", 0.9255, 0.2009, 0.0546], ["Zr", 0.6588, 0.8687, 0.9742], ["O", 0.4514, 0.7352, 0.6146], ["Hf", 0.8231, 0.4235, 0.4666], ["O", 0.7359, 0.3112, 0.6492], ["Hf", 0.8784, 0.4035, 0.7595], ["Zr", 0.4077, 0.5035, 0.0159], ["Zr", 0.5469, 0.8853, 0.6722], ["O", 0.3706, 0.9734, 0.6014], ["O", 0.4824, 0.9808, 0.0432], ["Zr", 0.8459, 0.7042, 0.5989], ["O", 0.5556, 0.2082, 0.8888], ["O", 0.0819, 0.6499, 0.1788], ["Zr", 0.4509, 0.7608, 0.2336], ["Zr", 0.8749, 0.9951, 0.7589], ["Hf", 0.4067, 0.1567, 0.9963], ["Zr", 0.073, 0.1724, 0.9191], ["O", 0.194, 0.8194, 0.6753], ["O", 0.1899, 0.8035, 0.9125], ["O", 0.1539, 0.2085, 0.7464], ["O", 0.5031, 0.2337, 0.6128], ["O", 0.3104, 0.0366, 0.87], ["O", 0.3068, 0.1336, 0.1671], ["O", 0.501, 0.8365, 0.8503], ["O", 0.5633, 0.174, 0.355], ["O", 0.2287, 0.4229, 0.3837], ["O", 0.7308, 0.551, 0.5813], ["Zr", 0.6017, 0.3516, 0.2532], ["Hf", 0.2844, 0.3241, 0.23], ["O", 0.8905, 0.84, 0.4493], ["O", 0.5904, 0.0188, 0.5446], ["Zr", 0.675, 0.1886, 0.5195], ["O", 0.0369, 0.8841, 0.2415], ["O", 0.9898, 0.4023, 0.3699], ["O", 0.0176, 0.1194, 0.2782], ["O", 0.2448, 0.264, 0.9529], ["O", 0.1472, 0.5494, 0.6839], ["O", 0.3898, 0.6858, 0.3909], ["O", 0.9643, 0.3787, 0.6034], ["O", 0.7242, 0.6939, 0.9669], ["O", 0.1515, 0.6733, 0.4576], ["O", 0.6338, 0.7991, 0.1545], ["O", 0.9159, 0.5861, 0.7424], ["O", 0.1012, 0.3381, 0.1598], ["O", 0.4204, 0.693, 0.0527], ["O", 0.0886, 0.0339, 0.5366], ["O", 0.5843, 0.5041, 0.1119], ["O", 0.4121, 0.4218, 0.8412], ["Hf", 0.221, 0.39, 0.7891], ["Zr", 0.739, 0.2261, 0.9687], ["O", 0.9307, 0.5965, 0.4741], ["O", 0.7052, 0.925, 0.7866], ["O", 0.8277, 0.0592, 0.5896], ["O", 0.2829, 0.9321, 0.381], ["Zr", 0.5568, 0.6202, 0.5046], ["O", 0.321, 0.197, 0.398], ["Zr", 0.5622, 0.3539, 0.7434], ["Hf", 0.1871, 0.0158, 0.2316], ["Zr", 0.9322, 0.0449, 0.4345], ["Hf", 0.3571, 0.8662, 0.961], ["O", 0.4819, 0.4785, 0.6026], ["O", 0.8348, 0.7101, 0.2499], ["O", 0.2767, 0.8639, 0.1436], ["O", 0.8966, 0.4788, 0.0904], ["Hf", 0.3912, 0.3525, 0.489], ["O", 0.0918, 0.0239, 0.0591], ["O", 0.7332, 0.0424, 0.0206], ["Zr", 0.0753, 0.8068, 0.0554], ["Zr", 0.9191, 0.323, 0.2179], ["O", 0.6347, 0.3782, 0.441]]}, "run_times": ["r²SCAN and HSE06 on the channel's crystal in our DFT code (8 atoms): 26 s on 16 vCPUs (Intel Xeon).", "melt, quench and vibrations of the glass with PET-MAD, 6 runs (99 atoms): 1,718 to 1,877 s each on 4 vCPUs (AMD EPYC).", "r²SCAN relaxation of the glass in our DFT code, 6 runs (99 atoms): 141 to 843 s each on 16 vCPUs (AMD EPYC, Intel Xeon).", "levels of the glass in our DFT code, once with HSE06 and twice with dielectric-dependent PBE0, 6 runs (99 atoms): 269 to 452 s each on 16 vCPUs (AMD EPYC).", "melt and quench of the insulator on the channel with PET-MAD, 10 runs (209 atoms): 572 to 1,321 s each on 16 vCPUs (AMD EPYC, Intel Xeon).", "r²SCAN relaxation of the stack in our DFT code, 10 runs (209 atoms): 107 to 210 s each on 16 vCPUs (AMD EPYC, Intel Xeon)."]}